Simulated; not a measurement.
{"formula": "TiNi7", "space_group": "P-6m2", "property": "electric field gradients and quadrupole couplings", "method": {"name": "r²SCAN", "program": "our DFT code", "known_error": "In our tests on 74 crystals, none a known magnet or with a U, 83 quadrupole couplings lay typically 10% from the measured ones, but small ones can be far off, and in four salts with nearly degenerate d orbitals Fe's Mössbauer splittings were mostly 1.6 to 3 times too large."}, "notes": ["The gradients are for atoms at rest. Vzz is the tensor's principal value of largest size. A coupling is the size of eQVzz/h, for the isotope's tabulated quadrupole moment Q (Stone, IAEA, INDC(NDS)-0833, 2021). A site's number counts its element's sites in the structure's order.", "The gradients are those of the magnetic state, whose order, uneven filling of the orbitals or slight distortion can give a site a gradient or an asymmetry that the structure's symmetry forbids. Where it makes a site's atoms differ, the largest is given. An NQR line leaves out the hyperfine field of that order, which would split it.", "The remaining notes are on the crystal's structure and ground state.", "r²SCAN can give a metal moments that are too large, or that the real one lacks, and can choose the wrong order."], "caution": "Some of these results are doubtful; see the notes after them.", "structure": {"cell": {"a": 4.994, "c": 4.061}, "sites": [["Ti", "1a", 0, 0, 0], ["Ni", "1d", "1/3", "2/3", 0.5], ["Ni", "3j", 0.4985, 0.5015, 0], ["Ni", "3k", 0.8283, 0.1717, 0.5]], "relaxed_in": "r²SCAN", "starting_structure": "a calculated one from the Alexandria database"}, "values": {"sites": {"Ti": {"Vzz_1e21_V_per_m2": -0.74, "asymmetry": 0.0, "Vzz_axis": "along c", "isotope": "49Ti", "quadrupole_coupling_size_MHz": 4.43, "highest_NQR_line_MHz": 0.949}, "Ni1": {"Vzz_1e21_V_per_m2": -0.48, "asymmetry": 0.0, "isotope": "61Ni", "quadrupole_coupling_size_MHz": 1.89, "highest_NQR_line_MHz": 0.945}, "Ni2": {"Vzz_1e21_V_per_m2": 2.73, "asymmetry": 0.16, "isotope": "61Ni", "quadrupole_coupling_size_MHz": 10.7, "highest_NQR_line_MHz": 5.37}, "Ni3": {"Vzz_1e21_V_per_m2": 1.3, "asymmetry": 0.63, "isotope": "61Ni", "quadrupole_coupling_size_MHz": 5.1, "highest_NQR_line_MHz": 2.71}}}, "ground_state": {"method": "r²SCAN", "program": "our DFT code", "energy_above_hull_meV_per_atom": 87, "magnetic_order": "ferromagnetic"}, "notes_on_the_results": {"notes": ["The gradient at Ni1, Ni2 and Ni3 is less sure than the known error says. In our repeats of gradients over 0.3 × 10²¹ V/m² that passed our other checks, our DFT code's and VASP's sizes differed by over a quarter at 17 of 48 sites of Ni and 12 of 44 of Ir, against 4% of all others.", "At Ni1, Ni2 and Ni3, a coarser mesh of k-points may change the gradient by up to a quarter, or by 0.04 × 10²¹ V/m² where it is small."]}, "run_times": {"this_property": ["Our DFT code, r²SCAN single point with electric field gradients, 2 runs (8 atoms, spin-polarised): 90 s (2,704 k-points) and 2.2 min (5,780 k-points) on 16 vCPUs (AMD EPYC)."]}}